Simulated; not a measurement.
{"formula": "Ca3Pt5Ga6", "space_group": "Pmmn", "property": "plasma frequency and Fermi velocity", "method": {"name": "r²SCAN", "program": "The DFT code and BoltzTraP2 26.3.1", "known_error": "In our tests on 28 metals, its plasma frequencies missed the measured ones by 13% in the median and were mostly too high, most of all in the magnets Fe and FeSn, at 1.7 and 2.6 times the measured."}, "notes": ["BoltzTraP2 interpolated the bands from 3476 irreducible k-points. The sums over the Fermi surface are at 300 K, without spin–orbit coupling. The plasma frequency is Drude's, unscreened. All electrons are taken to have one mean free path λ, which isn't calculated. Correlations that make electrons heavier are left out."], "values": {"plasma_frequency_eV": 3.91, "rms_fermi_velocity_1e5_m_per_s": 4.69, "resistivity_times_mean_free_path_1e-16_ohm_m2": 16.4, "lowest_plasma_frequency_eV": 2.38, "highest_plasma_frequency_eV": 5.16, "resistivity_times_mean_free_path_along_best_axis_1e-16_ohm_m2": 10.0, "resistivity_times_mean_free_path_along_worst_axis_1e-16_ohm_m2": 39.3}, "structure": {"origin_choice": 2, "cell": {"a": 4.237, "b": 12.819, "c": 9.356}, "sites": [["Ca", "2a", 0.25, 0.25, 0.2412], ["Ca", "4e", 0.25, 0.5543, 0.249], ["Pt", "2a", 0.25, 0.25, 0.7002], ["Pt", "4e", 0.25, 0.134, 0.9646], ["Pt", "4e", 0.25, 0.591, 0.6298], ["Ga", "2b", 0.25, 0.75, 0.08], ["Ga", "2b", 0.25, 0.75, 0.4637], ["Ga", "4e", 0.25, 0.0967, 0.5194], ["Ga", "4e", 0.25, 0.5675, 0.9077]], "relaxed_in": "r²SCAN", "starting_structure": "a calculated one from the Alexandria database"}, "ground_state": {"method": "r²SCAN", "program": "dft", "energy_above_hull_meV_per_atom": 20, "magnetic_order": "none"}, "notes_on_the_results": {"notes": ["The plasma frequency is 5.16 eV along a, 3.67 along b and 2.38 along c, with a root mean square of 3.91. On their own k-mesh, these sums have 0.48 states per eV and atom at the Fermi level.", "The resistivity times λ is 10.0 × 10⁻¹⁶ Ω m² along a, 17.3 along b and 39.3 along c, with a harmonic mean of 16.4."]}, "run_times": {"this_property": ["r²SCAN single point with band energies, 18 runs (28 atoms, 84 k-points): from 27 s (bands at 36 k-points) to 4.0 min (bands at 320 k-points) on 16 vCPUs, summing to 41 min.", "BoltzTraP2, band interpolation and Boltzmann transport, 5 runs (28 atoms, 15 bands): from 3 s (36 irreducible k-points) to 11 s (1,293 irreducible k-points) on 4 vCPUs (Intel Xeon), summing to 26 s.", "BoltzTraP2, band interpolation and Boltzmann transport (28 atoms, 15 bands, 3,476 irreducible k-points): 41 s on 32 vCPUs (Intel Xeon).", "Together these used 11 vCPU-hours."]}}